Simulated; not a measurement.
{"formula": "Ba3MoO6", "space_group": "C2/m", "property": "surface energy and band edges", "of": {"face": "(1 0 0)", "terminations": ["2 O, with BaMo at 0.52 Å beneath it as cut", "O, with Ba at 0.34 Å beneath it as cut"]}, "method": {"name": "r²SCAN on a slab, with HSE06 for the band edges that are marked so", "program": "dft", "known_error": "In our tests on ten faces, ionisation energies were on average 0.4 eV off in HSE06 and 0.8 in r²SCAN, and up to 1.1 and 1.7 too low (MgO), and seven faces' affinities 0.3 and 0.4 eV off on average, and up to 0.9 and 1.2; the surface energy is untested."}, "notes": ["The cut breaks 13.0 Ba–O (2.63 to 2.75 Å) and 2.6 Mo–O (1.93 Å) bonds per nm², besides 5.2 Ba–O (3.37 Å) contacts, for the two new faces together.", "The slab's two sides differ, so its energy and stress are their means, and any pair of numbers is in the order of the terminations.", "The slab is bare and stoichiometric. A learned potential (PET-OMat) chose its cut and starting positions, from which r²SCAN relaxed it, with its middle held. A reconstruction may have been missed.", "The remaining notes are on the crystal's structure and ground state.", "The gap in r²SCAN is typically 20 to 30% too narrow, by our tests."], "caution": "Some of these results are doubtful; see the notes after them.", "values": {"mean_surface_energy_J_per_m2": 0.58, "ionisation_energy_eV": [5.21, 3.91], "electron_affinity_eV": [2.86, 1.55], "ionisation_energy_hse06_eV": [5.9, 4.59], "electron_affinity_hse06_eV": [2.58, 1.28], "mean_tensile_surface_stress_averaged_over_directions_N_per_m": 0.5, "outer_atoms_move_out_from_slab_middle_A": [{"O": {"least": -0.95, "greatest": 0.57}}, {"O": -0.22}]}, "structure": {"cell": {"a": 10.503, "b": 6.09, "c": 6.315, "beta": 123.38}, "sites": [["Ba", "2a", 0, 0, 0], ["Ba", "4i", 0.243, 0, 0.7273], ["Mo", "2d", 0, 0.5, 0.5], ["O", "4i", 0.2956, 0, 0.1995], ["O", "8j", 0.0588, 0.277, 0.3523]], "relaxed_in": "r²SCAN", "starting_structure": "a calculated one from the Alexandria database", "slab": {"atoms": 50, "thickness_A": 21.9, "surface_cell": {"a": 6.09, "b": 6.31, "gamma": 90.0}}}, "ground_state": {"method": "r²SCAN", "program": "dft", "energy_above_hull_meV_per_atom": 26, "magnetic_order": "none"}, "notes_on_the_results": {"notes": ["Relaxing moves O atoms by up to 1.0 Å, so the values are of a face that has rearranged, and may no longer end as it was cut."]}, "run_times": {"this_property": ["The learned potential PET-OMat, first guess at the structure, which DFT may not use (10 atoms): 8 s on 4 vCPUs (Intel Xeon).", "The learned potential PET-OMat, screening and relaxations of candidate slabs, 4 runs (at most 128 atoms): from 1.8 min (1 face) to 6.9 min (13 faces) on 16 vCPUs (Intel Xeon), summing to 14 min.", "r²SCAN single point, 10 runs: from 17 s (30 atoms, 16 k-points, cell with vacuum) to 5.9 min (80 atoms, 54 k-points, cell with vacuum) on 16 vCPUs (AMD EPYC), summing to 11 min.", "r²SCAN single point, 5 runs: from 8 s (10 atoms, 96 k-points) to 21 s (30 atoms, 4 k-points, cell with vacuum) on 4 vCPUs (AMD EPYC), summing to 70 s.", "r²SCAN relaxation in a fixed cell, 5 runs (cell with vacuum): from 18 s (30 atoms, 9 k-points, 7 steps) to 43 s (50 atoms, 9 k-points, 10 steps) on 16 vCPUs (AMD EPYC), summing to 2.7 min.", "r²SCAN single point with band energies, 2 runs (50 atoms, 16 k-points, bands at 20 k-points, cell with vacuum): 55 to 60 s each on 16 vCPUs (AMD EPYC).", "r²SCAN single point with band energies, 2 runs (10 atoms, bands at 1 k-point): 5 s (48 k-points) and 6 s (60 k-points) on 4 vCPUs (AMD EPYC).", "HSE06 single point with band energies (10 atoms, 60 k-points, bands at 5 k-points): 18 s on 16 vCPUs (AMD EPYC).", "HSE06 single point, 2 runs (30 atoms, 4 k-points, cell with vacuum): 3.1 to 4.1 min each on 16 vCPUs (AMD EPYC).", "Together these used 10 vCPU-hours.", "These runs were for 4 cuts of its faces together."]}}